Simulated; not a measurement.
{"formula": "NaMnSi2O6", "space_group": "C2/c", "property": "electronic permittivity and Born charges", "method": {"name": "HSE06 perturbation theory, with the ions held, on the structure from r²SCAN+U (U = 1.7 eV on Mn), in its magnetic order", "program": "dft", "known_error": "In our tests of HSE06 on 15 magnetic insulators, beside four in which it gave no value or didn't finish, the electronic permittivity was typically 6% from the measured one, and no crystal's mean error was much over 10%, except in two compounds of Eu, whose values were 20 and 51% too high."}, "notes": ["The indices and the reflectance, at normal incidence, hold well below the gap and above the vibrations, and the polarisability is by Clausius and Mossotti's relation. A single permittivity is a mean over directions, and the single index and the reflectance follow from the mean electronic permittivity. The principal indices are listed lowest first, and the birefringence is their spread.", "Tensors have x along a and y in the plane of a and b, and a Born tensor is that of the atom at its site's listed position, with a row for each direction of the field. An element's sites are numbered in the structure's order.", "The structure's stability wasn't tested in HSE06.", "The remaining notes are on the crystal's structure and ground state.", "In our tests on oxides, the gap in r²SCAN with a U missed measured ones by 0.5 eV on average, and was about as often too wide as too narrow.", "r²SCAN+U can choose the wrong magnetic order, or give one to a crystal that really has none."], "caution": "Some of these results are doubtful; see the notes after them.", "structure": {"cell": {"a": 9.523, "b": 8.618, "c": 5.369, "beta": 105.1}, "sites": [["Na", "4e", 0, 0.2022, 0.25], ["Mn", "4e", 0, 0.5937, 0.25], ["Si", "8f", 0.2055, 0.0885, 0.7522], ["O", "8f", 0.1183, 0.4234, 0.1636], ["O", "8f", 0.1387, 0.2596, 0.695], ["O", "8f", 0.1435, 0.0082, 0.98]], "relaxed_in": "r²SCAN+U (U = 1.7 eV on Mn)", "starting_structure": "a measured one from the Crystallography Open Database"}, "values": {"electronic_permittivity": 3.19, "refractive_index": 1.78, "principal_refractive_indices": [1.705, 1.823, 1.824], "birefringence": 0.118, "reflectance_below_the_gap": 0.079, "electronic_polarisability_Å3_per_formula_unit": 10.7, "electronic_permittivity_tensor": [[3.31, 0, -0.06], [0, 3.33, 0], [-0.06, 0, 2.92]], "born_charges_e": [{"site": "Na", "mean": 1.11, "tensor": [[1.06, 0, -0.02], [0, 1.16, 0], [0.02, 0, 1.12]]}, {"site": "Mn", "mean": 3.33, "tensor": [[3.56, 0, -0.31], [0, 3.63, 0], [-0.13, 0, 2.8]]}, {"site": "Si", "mean": 3.58, "tensor": [[3.61, -0.78, 0.17], [-0.62, 3.66, -0.34], [-0.09, 0, 3.48]]}, {"site": "O1", "mean": -1.94, "tensor": [[-2.39, 0.65, -0.2], [0.74, -1.64, -0.16], [-0.09, -0.24, -1.79]]}, {"site": "O2", "mean": -1.98, "tensor": [[-1.95, 1.21, -0.03], [1.06, -2.71, 0.1], [0, 0.02, -1.28]]}, {"site": "O3", "mean": -1.88, "tensor": [[-1.57, -0.21, 0.23], [-0.17, -1.7, 0.69], [0.24, 0.71, -2.37]]}]}, "measured": ["Measured: refractive index 1.795 (namansilite (pyroxene), at 589 nm, middle principal value, natural mineral)."], "ground_state": {"method": "r²SCAN+U", "program": "dft", "energy_above_hull_meV_per_atom": 0, "magnetic_order": "ferromagnetic"}, "notes_on_the_results": {"notes": ["Where the gap without exact exchange is narrow or closed, as it is here, HSE06's electronic permittivity can be far off."]}, "run_times": {"this_property": ["HSE06 single point (20 atoms, 40 k-points, spin-polarised): 3.3 min on 16 vCPUs (AMD EPYC).", "HSE06 DFPT permittivity and Born charges with their ground state (20 atoms, 40 k-points, further k-points of its own for the field's response, spin-polarised): 4.5 min on 32 vCPUs (AMD EPYC).", "Together these used 3.3 vCPU-hours."]}}